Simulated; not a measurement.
{"formula": "Cu2FeF9", "space_group": "P-3m1", "property": "lattice thermal conductivity", "of": {"temperature_K": 300}, "method": {"name": "harmonic phonons by finite displacements in r²SCAN+U", "program": "Our DFT code for the forces and phonopy 4.13 for the interpolation, with our own scripts for the force constants and sums", "known_error": "In our tests of r²SCAN, 11 of 136 crystals with a measured structure had an imaginary mode, and in 7 crystals whose lowest mode was at 20i to 73i cm⁻¹, VASP's lay within 9 cm⁻¹ of it."}, "notes": ["The remaining notes are on the crystal's structure and ground state.", "r²SCAN+U can choose the wrong magnetic order, or give one to a crystal that really has none."], "caution": "Some of these results are doubtful; see the notes after them.", "structure": {"cell": {"a": 5.324, "c": 6.519}, "sites": [["Cu", "2d", "1/3", "2/3", 0.3369], ["Fe", "1a", 0, 0, 0], ["F", "3f", 0.5, 0, 0.5], ["F", "6i", 0.1681, 0.8319, 0.1685]], "relaxed_in": "r²SCAN+U (U = 2.5 eV on Fe)", "starting_structure": "a calculated one, made by putting other elements into a structure from the Materials Project or the Crystallography Open Database and relaxing it with the learned potential PET-OMat"}, "values": {"conductivity_W_per_m_K": null}, "ground_state": {"method": "r²SCAN+U", "program": "our DFT code", "energy_above_hull_meV_per_atom": 26, "magnetic_order": "antiferromagnetic"}, "notes_on_the_results": {"notes": ["No conductivity was calculated, since the Boltzmann equation needs every phonon to be real.", "There are imaginary modes at 2 of the 4 wavevectors that were calculated. The lowest calculated mode is 78i cm⁻¹ at A. It has 100% of its kinetic energy on F, and moves the atoms mostly perpendicular to c. F moves furthest. So the crystal would distort at 0 K, unless zero-point motion prevents it. Heat can make such a structure stable, which harmonic phonons can't show.", "The remaining notes are on the crystal's structure and ground state.", "The crystal has moments on Cu, which has no U, and in our tests on such compounds the gap in r²SCAN+U was typically a third of HSE06's."]}, "run_times": {"this_property": ["Our DFT code, r²SCAN+U single point (24 atoms, 72 k-points, spin-polarised): 38 s on 4 vCPUs (AMD EPYC).", "Our DFT code, r²SCAN+U single point, 40 runs (spin-polarised): from 17 s (24 atoms, 72 k-points) to 65 s (48 atoms, 36 k-points) on 16 vCPUs, summing to 23 min.", "Our DFT code, PBEsol+U single point (24 atoms, 36 k-points, spin-polarised): 12 s on 4 vCPUs (AMD EPYC).", "Our DFT code, PBEsol+U single point, 2 runs (24 atoms, spin-polarised): 7 s (144 k-points) and 11 s (192 k-points) on 16 vCPUs (AMD EPYC).", "Our DFT code, PBEsol+U relaxation, 2 runs (24 atoms, spin-polarised): 9 s (36 k-points, 6 steps) and 9 s (72 k-points, 2 steps) on 16 vCPUs (AMD EPYC).", "Our DFT code, PBEsol+U single point with band energies, 2 runs (24 atoms, 144 k-points, spin-polarised): 11 s (bands at 11 k-points) and 19 s (bands at 57 k-points) on 16 vCPUs (AMD EPYC).", "Our DFT code, PBEsol+U DFPT permittivity and Born charges with their ground state (24 atoms, 72 k-points, further k-points of its own for the field's response, spin-polarised): 71 s on 16 vCPUs (AMD EPYC).", "phonopy, phonon spectrum and thermal properties from given force constants (12 atoms): 7 s on 4 vCPUs (Intel Xeon).", "phonopy, phonon density of states from given force constants (12 atoms): 3 s on 4 vCPUs (Intel Xeon).", "Together these used 6.8 vCPU-hours."]}}